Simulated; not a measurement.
{"formula": "Tl2AgIn3F12", "space_group": "R-3m", "property": "band gap", "method": {"name": "HSE06, without phonons or spin–orbit coupling, but for the values that name the coupling", "program": "dft"}, "notes": ["The change that spin–orbit coupling makes to the gap is from HSE06 made self-consistent with it.", "In our tests on five halides of Tl or Pb, HSE06's gap with the coupling was 0.4 to 1.0 eV narrower than the measured one.", "Coordinates of k are in the reciprocal axes of the conventional cell."], "structure": {"cell": {"a": 7.961, "c": 17.052}, "sites": [["Tl", "6c", 0, 0, 0.3759], ["Ag", "3a", 0, 0, 0], ["In", "9d", 0.5, 0, 0.5], ["F", "18h", 0.1265, 0.8735, 0.1534], ["F", "18h", 0.1515, 0.8485, 0.7148]], "relaxed_in": "r²SCAN", "starting_structure": "a calculated one from the Alexandria database"}, "values": {"band_gap_eV": 4.94, "gap_type": "indirect", "valence_top_at": "zone-boundary point k = (0.5, 0, 0.5)", "conduction_bottom_at": "zone-boundary point k = (0, 0, 1.5)", "least_direct_gap_eV": 4.97, "least_direct_gap_at": "zone-boundary point k = (0.5, 0, 0.5)", "band_gap_with_spin_orbit_eV": 4.86, "least_direct_gap_with_spin_orbit_eV": 4.9}, "ground_state": {"method": "r²SCAN", "program": "dft", "energy_above_hull_meV_per_atom": 38, "band_gap_eV": 3.77, "band_gap_with_spin_orbit_eV": 3.6, "magnetic_order": "none"}, "notes_on_the_results": {"on_the_method": {"known_error": "In our tests on ten ionic halides to which it gave 4 to 6 eV, HSE06 was 1.1 to 2.6 eV narrower than the measured band gap."}}, "run_times": {"this_property": ["HSE06 single point with band energies, 2 runs (18 atoms): 26 s (16 k-points, bands at 3 k-points) and 42 s (3×3×3 k-mesh, bands at 5 k-points) on 16 vCPUs (Intel Xeon).", "HSE06+SOC single point with band energies (18 atoms, 16 k-points, bands at 3 k-points): 2.1 min on 32 vCPUs (Intel Xeon).", "Together these used 87 vCPU-minutes."]}}